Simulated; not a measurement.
{"material": "amorphous Al₆₁Si₃₂Hf₇ oxide", "family": "amorphous high-κ oxides", "design": {"base": "Al", "second": "Hf", "second_percent": 7, "third": "Si", "third_percent": 32, "fourth": null, "fourth_percent": 0, "nitrogen": 0}, "nominal_atomic_percent": {"Al": 22.63, "Hf": 2.6, "O": 62.89, "Si": 11.87}, "method": "One cell of this glass, which learned potentials quenched from the melt and DFT then relaxed. One cell's values scatter about the glass's. Springs kept the hot anions from pairing. So fast a quench leaves more disorder than a real glass has, and the composition may really crystallise or unmix. VASP then calculated the cells in r²SCAN+rVV10 at one k-point, without spin. A cell counts as relaxed if no force is over 0.15 eV/Å. A learned potential proposes how the ions follow a strain or a field, and directions in which it slides are pinned. That can leave one cell's modulus a fifth too high. The moduli are Voigt's averages, an upper bound. Neighbours are counted within 1.32 times the cation's usual distance to its three nearest anions, and their means are over the cations. The mean bond length averages each kind of bond's median. The formation energy is from the elements' crystals and molecules, whose runs had their own cutoff and k-meshes, with no correction. The electrons' responses are plain r²SCAN's. The spectrum is of independent electrons on a finer mesh, with the empty bands raised by HSE06's shift. Tauc's line is fitted where α is 30,000 to 200,000 per cm, and no gap is given where it ends well below the cells' lowest transitions. The index is at 633 nm, from ε∞ in a finite field, with that spectrum's dispersion.", "check_against_measurements": {"summary": "Against measurements on dense films and bulk glasses of oxides and oxynitrides, this method's mean error, and its root-mean-square error in a change, were: density 1% low and 5% (45 cases); Young's modulus 18% low and 21% (29 cases); index 1% high and 3% (34 cases); dielectric constant κ 3% low and 37% (76 cases); Tauc gap 13% low and 23% (31 cases, and 1 with no value). Over amorphous materials of all sorts, they were 1% high and 2% for 50 bond lengths, and 1% high and 13% for 53 coordination numbers. No formation energy or thermal conductivity was compared.", "properties": {"density": {"bar": "met", "least_change_taken_as_resolved": "12%"}, "Young's modulus": {"bar": "missed, with an error in a change of 21% (23% among films), against a bar of 11% and 64% for predicting no change", "least_change_taken_as_resolved": "26%"}, "refractive index": {"bar": "missed, with an error in a change of 4.1% among films, against a bar of 3.5% and 19% for predicting no change", "least_change_taken_as_resolved": "7%"}, "dielectric constant κ": {"bar": "missed, with an error in a change of 37% (45% among films), against a bar of 15% and 90% for predicting no change", "least_change_taken_as_resolved": "57%"}, "Tauc gap": {"bar": "missed, with an error in a change of 23%, against a bar of 9% and 39% for predicting no change", "least_change_taken_as_resolved": "26%"}, "mean bond length": {"bar": "missed, with an error in a change of 2.7% among films, against a bar of 2% and 22% for predicting no change", "least_change_taken_as_resolved": "4%"}, "mean coordination number": {"bar": "missed, with an error in a change of 13% (15% among films), against a bar of 10% and 69% for predicting no change", "least_change_taken_as_resolved": "17%"}}}, "atoms_in_the_cell": {"Al": 24, "Hf": 2, "O": 64, "Si": 12}, "density_g_per_cm3": 3.166, "youngs_modulus_gpa": 110.238, "mean_coordination": 4.263, "mean_bond_length_angstrom": 1.764, "formation_energy_ev_per_atom": -3.115, "static_dielectric_constant": 6.518, "refractive_index": 1.624, "tauc_gap_ev": 6.0, "bulk_modulus_gpa": 85.983, "shear_modulus_gpa": 42.85, "electronic_dielectric_constant": 2.6, "hse06_gap_between_levels_at_gamma_ev": 5.129, "failures": [], "structure_from_the_learned_potential": {"cubic_cell_side_angstrom": 10.765, "positions_angstrom": {"Al": [[6.563, 8.691, 7.051], [10.32, 6.308, 3.461], [2.881, 10.454, 4.027], [0.029, 3.584, 1.686], [1.506, 7.108, 1.413], [6.038, 10.621, 0.547], [0.09, 5.342, 6.653], [1.685, 4.658, 3.899], [8.925, 1.179, 0.491], [4.231, 8.147, 5.32], [8.31, 9.395, 9.719], [4.331, 8.271, 2.243], [6.529, 7.56, 1.096], [8.854, 5.537, 1.268], [0.007, 9.185, 5.135], [6.047, 0.711, 8.247], [6.983, 7.683, 3.972], [0.792, 8.364, 9.958], [4.679, 3.325, 4.208], [1.621, 3.149, 7.262], [7.087, 3.242, 9.806], [7.912, 10.708, 3.084], [5.65, 3.805, 7.298], [4.123, 5.917, 0.375]], "Hf": [[0.493, 1.185, 3.157], [9.594, 8.908, 1.726]], "O": [[3.281, 4.262, 4.275], [1.88, 4.8, 6.586], [10.614, 3.418, 6.759], [7.803, 8.925, 3.027], [4.209, 4.731, 7.524], [10.227, 1.946, 1.443], [2.837, 2.574, 0.74], [3.269, 7.284, 1.215], [2.59, 0.683, 2.536], [0.949, 8.523, 6.44], [9.706, 6.932, 1.803], [10.298, 1.807, 4.692], [1.162, 10.365, 4.351], [5.432, 9.062, 1.108], [5.709, 7.333, 2.793], [2.41, 1.945, 6.336], [8.114, 8.72, 7.967], [7.958, 6.237, 4.285], [7.93, 8.375, 0.395], [1.884, 9.088, 8.881], [9.685, 10.646, 2.783], [4.423, 0.727, 7.676], [9.458, 10.321, 10.727], [6.069, 8.305, 5.374], [3.619, 8.858, 3.719], [0.245, 5.395, 4.835], [0.908, 4.081, 0.159], [6.37, 4.18, 3.559], [8.628, 1.613, 6.651], [9.222, 9.9, 5.688], [6.274, 2.433, 8.4], [0.798, 8.724, 0.983], [9.963, 8.145, 9.285], [0.241, 5.27, 8.452], [4.981, 2.653, 5.894], [3.744, 6.521, 5.508], [7.989, 6.532, 9.086], [7.184, 5.831, 1.531], [8.431, 2.194, 9.992], [3.523, 9.054, 6.614], [5.812, 7.365, 7.916], [0.983, 6.6, 10.537], [6.831, 10.51, 6.91], [4.657, 2.309, 2.799], [5.601, 6.726, 10.446], [6.7, 3.472, 0.771], [6.55, 4.793, 6.125], [7.393, 0.667, 4.519], [7.437, 0.521, 1.476], [4.047, 0.436, 5.0], [9.633, 4.603, 2.498], [10.415, 8.095, 3.777], [2.005, 2.863, 8.919], [3.229, 4.874, 10.151], [9.44, 5.003, 10.54], [6.71, 10.456, 9.63], [8.644, 3.772, 5.047], [1.266, 5.964, 2.673], [2.613, 6.907, 7.81], [4.697, 4.982, 1.697], [9.572, 6.628, 6.867], [4.626, 0.788, 0.672], [1.124, 3.184, 2.993], [6.36, 4.709, 8.926]], "Si": [[8.095, 0.258, 5.911], [9.539, 2.664, 5.8], [9.054, 7.349, 8.175], [7.421, 4.78, 4.809], [2.406, 3.52, 10.295], [3.917, 1.373, 6.297], [2.238, 8.46, 7.42], [6.386, 6.329, 9.004], [6.188, 4.502, 1.876], [3.732, 1.622, 1.698], [0.154, 5.271, 9.994], [3.219, 5.75, 6.83]]}}, "structure_relaxed_by_dft": {"cubic_cell_side_angstrom": 10.746, "positions_angstrom": {"Al": [[6.54, 8.673, 7.04], [10.297, 6.301, 3.467], [2.875, 10.428, 4.017], [0.029, 3.576, 1.683], [1.498, 7.105, 1.418], [6.032, 10.6, 0.537], [0.081, 5.335, 6.639], [1.687, 4.653, 3.892], [8.922, 1.176, 0.474], [4.229, 8.128, 5.304], [8.306, 9.368, 9.695], [4.321, 8.254, 2.237], [6.522, 7.546, 1.097], [8.835, 5.527, 1.277], [0.004, 9.172, 5.134], [6.026, 0.7, 8.235], [6.975, 7.673, 3.963], [0.796, 8.376, 9.945], [4.676, 3.312, 4.202], [1.606, 3.136, 7.246], [7.074, 3.234, 9.786], [7.901, 10.703, 3.075], [5.649, 3.796, 7.288], [4.105, 5.911, 0.369]], "Hf": [[0.5, 1.182, 3.149], [9.573, 8.897, 1.72]], "O": [[3.28, 4.248, 4.274], [1.869, 4.791, 6.592], [10.585, 3.415, 6.753], [7.788, 8.917, 3.022], [4.202, 4.711, 7.515], [10.219, 1.938, 1.433], [2.823, 2.571, 0.741], [3.258, 7.28, 1.204], [2.596, 0.672, 2.523], [0.949, 8.513, 6.441], [9.69, 6.919, 1.806], [10.287, 1.79, 4.693], [1.161, 10.342, 4.345], [5.429, 9.05, 1.115], [5.696, 7.314, 2.794], [2.4, 1.938, 6.317], [8.092, 8.701, 7.95], [7.954, 6.226, 4.266], [7.922, 8.351, 0.391], [1.902, 9.098, 8.875], [9.671, 10.633, 2.78], [4.401, 0.721, 7.67], [9.453, 10.296, 10.703], [6.061, 8.283, 5.365], [3.613, 8.837, 3.715], [0.25, 5.377, 4.829], [0.908, 4.083, 0.161], [6.351, 4.176, 3.555], [8.604, 1.61, 6.646], [9.196, 9.877, 5.678], [6.259, 2.422, 8.384], [0.796, 8.721, 0.993], [9.954, 8.138, 9.254], [0.218, 5.284, 8.436], [4.98, 2.646, 5.885], [3.727, 6.509, 5.502], [7.985, 6.513, 9.067], [7.165, 5.818, 1.531], [8.428, 2.2, 9.963], [3.535, 9.035, 6.605], [5.795, 7.35, 7.907], [0.97, 6.606, 10.522], [6.805, 10.487, 6.894], [4.656, 2.307, 2.786], [5.594, 6.708, 10.435], [6.671, 3.456, 0.766], [6.554, 4.785, 6.125], [7.371, 0.682, 4.508], [7.434, 0.52, 1.458], [4.044, 0.439, 4.981], [9.614, 4.589, 2.502], [10.4, 8.082, 3.78], [1.984, 2.843, 8.902], [3.226, 4.861, 10.121], [9.416, 4.984, 10.532], [6.704, 10.429, 9.606], [8.627, 3.752, 5.017], [1.262, 5.951, 2.669], [2.614, 6.899, 7.812], [4.674, 4.979, 1.694], [9.546, 6.614, 6.827], [4.619, 0.789, 0.648], [1.128, 3.177, 2.99], [6.357, 4.693, 8.911]], "Si": [[8.07, 0.258, 5.9], [9.519, 2.654, 5.788], [9.044, 7.333, 8.148], [7.41, 4.771, 4.796], [2.393, 3.511, 10.273], [3.912, 1.37, 6.285], [2.245, 8.456, 7.418], [6.378, 6.315, 8.993], [6.165, 4.492, 1.87], [3.728, 1.615, 1.685], [0.144, 5.275, 9.98], [3.21, 5.735, 6.827]]}}, "run_times": ["melt and quench on the learned potential PET-MAD-S 1.6 (with VASP's single points, to correct its pressure), 6 runs (97 to 102 atoms): 7,499 to 8,153 s each on 4 vCPUs (AMD EPYC).", "r²SCAN+rVV10 relaxation in VASP, 6 runs (97 to 102 atoms): 206 to 538 s each on 16 vCPUs (AMD EPYC, Intel Xeon).", "r²SCAN response to a field in VASP, 4 runs (97 to 102 atoms): 545 to 1,088 s each on 16 vCPUs (AMD EPYC, Intel Xeon).", "r²SCAN+rVV10 force constants in VASP, 4 runs (97 to 102 atoms): 439 to 775 s each on 16 vCPUs (AMD EPYC).", "r²SCAN+rVV10 elastic constants in VASP, 6 runs (97 to 102 atoms): 510 to 954 s each on 16 vCPUs (AMD EPYC, Intel Xeon).", "HSE06 levels in VASP, 4 runs (97 to 102 atoms): 84 to 117 s each on 16 vCPUs (AMD EPYC, Intel Xeon).", "r²SCAN optical spectrum in VASP, 4 runs (97 to 102 atoms): 301 to 527 s each on 16 vCPUs (AMD EPYC, Intel Xeon)."]}